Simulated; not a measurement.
{"formula": "Fe10GaB3", "space_group": "Fm-3m", "property": "plasma frequency and Fermi velocity", "method": {"name": "r²SCAN", "program": "The DFT code and BoltzTraP2 26.3.1", "known_error": "In our tests on 28 metals, its plasma frequencies missed the measured ones by 13% in the median and were mostly too high, most of all in the magnets Fe and FeSn, at 1.7 and 2.6 times the measured."}, "notes": ["BoltzTraP2 interpolated the bands from 172 irreducible k-points. The sums over the Fermi surface are at 300 K, without spin–orbit coupling. The plasma frequency is Drude's, unscreened. All electrons are taken to have one mean free path λ, which isn't calculated. Correlations that make electrons heavier are left out.", "These are the figures of the magnetic order that is given, and can change much with that order.", "The remaining notes are on the crystal's structure and ground state.", "r²SCAN puts the magnetic metals Cr, Fe and Co too low in energy beside many of their compounds, so one that has been made can seem unstable, most of all where that element is among its competing phases.", "r²SCAN can give a metal moments that are too large, or that the real one lacks, and can choose the wrong order."], "structure": {"cell": {"a": 10.64}, "sites": [["Fe", "32f", 0.3849, 0.3849, 0.3849], ["Fe", "48h", 0, 0.169, 0.169], ["Ga", "8c", 0.25, 0.25, 0.25], ["B", "24e", 0.2741, 0, 0]], "relaxed_in": "r²SCAN", "starting_structure": "a calculated one from the Alexandria database"}, "values": {"plasma_frequency_eV": 2.49, "rms_fermi_velocity_1e5_m_per_s": 2.47, "resistivity_times_mean_free_path_1e-16_ohm_m2": 22.5, "spin_polarisation_of_current_percent": 45}, "ground_state": {"method": "r²SCAN", "program": "dft", "energy_above_hull_meV_per_atom": 103, "magnetic_order": "ferromagnetic"}, "notes_on_the_results": {"notes": ["The mean plasma frequency is 2.12 eV for the majority spin and 1.31 eV for the minority spin, which add in squares. In these sums the two spins have 0.16 and 0.26 states per eV and atom, with root-mean-square velocities of 3.44 and 1.64 × 10⁵ m/s. With one relaxation time, the current's spin polarisation is 45%, in favour of the majority spin."]}, "run_times": {"this_property": ["r²SCAN single point with band energies, 10 runs (28 atoms, 7×7×7 k-mesh, spin-polarised): from 23 s (bands at 16 k-points) to 1.7 min (bands at 160 k-points) on 16 vCPUs (AMD EPYC), summing to 12 min.", "BoltzTraP2, band interpolation and Boltzmann transport, 4 runs (28 atoms): from 6 s (22 bands, 16 irreducible k-points) to 7 s (22 bands, 172 irreducible k-points) on 4 vCPUs (Intel Xeon), summing to 25 s.", "Together these used 3.1 vCPU-hours."]}}